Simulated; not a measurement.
{"fragment": "O", "formula": "O", "covered_by": "O*, 14 in the cell, or 13.0 a nm²", "face": "RuAl(100)", "about": "Part of a network of reactions for the thermal atomic layer deposition of RuAl on itself. The slab was cut from the crystal at rev-vdW-DF2's lattice (a = 2.993 Å), and is 8.8 Å thick, with its lowest 57% of atoms held and Al outermost. In rev-vdW-DF2 it had the lowest surface energy of 8 endings of 5 low-index faces that aren't polar, each in its smallest cell, at chemical potentials midway between those of the film's equilibria with its two neighbouring solids. In rev-vdW-DF2's tests of this slab with Cl, CO and an adatom, a finer k-mesh than the energies' moved an energy of adsorption by up to 0.02 eV (0.9%), a wider cell (where the site was the same) by 0.02 eV (0.9%), and more held layers by 0.02 eV (1.2%), where the percentages are of those energies' mean size.", "method": "Plane-wave PAW DFT in our DFT code. rev-vdW-DF2 made the structures and vibrations, from starts that learned potentials proposed, and r²SCAN+rVV10, optB88-vdW and RPBE are single points on those structures. optB88-vdW is close kin to rev-vdW-DF2, so their agreement shows little. RPBE has no dispersion, so it binds large fragments too weakly, to the slab and to each other. A star marks what is adsorbed. Energies are electronic, with no zero-point energy unless they say so. PET-MAD ran with D3 dispersion. The slab is Al48Ru36, with its lowest 48 atoms held, in a cell of 1.07 nm² by 25 Å, with a dipole correction. Its k-mesh is 2×2 shifted for structures and 3×3 for energies, which are extrapolated from a Gaussian smearing of 0.2 eV. Each energy had a search for lower electronic states. rev-vdW-DF2's also tested for a magnet, and the other methods have spin only where it found one. In a bond or a structure the slab's atoms are marked (s) and the layer's (l), and z is from the slab's highest atom under the layer alone. Atoms count as bonded within 1.22 times the sum of their covalent radii plus 0.1 Å, and hollows of different stacking aren't told apart. Wavenumbers are with the slab held still, so by the reduced mass the stretch of a bond to one of its atoms is too low, by up to about half where that atom is much the lighter. The layer is held still too, so the stretch of a heavy atom's bond to one of its light atoms can be several times too low. The layer's copies are spectators, and whatever the equation names is added to them. Every structure has that same count, which stay whole on the slab but are arranged anew, and its energy is taken against the layer alone, as its own search arranged it, which needn't be the lowest way. What is added can squeeze the spectators into the rest of a small cell, which can cost more than on a wide face at this coverage. Only a metal atom that is added, bare or in a complex, may bond to spectators, and not if one of its ligands is their like. Any other bond to one counts as another species, and so as another step. Whether such a layer would form, or last at a process's temperature, isn't tested here.", "the_layer_alone_in_rev-vdW-DF2": {"copies_by_their_bonds": {"O to 3 Al": 7, "O to 2 Al": 3, "O to 3 Al and 1 Ru": 3, "O to 2 Al and 1 Ru": 1}, "it_rebuilds_the_face": "It moves atoms of the slab by up to about 1.5 Å."}, "known_errors": ["Against 9 binding energies of H, O and small molecules on Ru, Rh and Ir, derived from measurements, the mean absolute error was 0.33 eV (29% of the mean size) in rev-vdW-DF2, 0.49 (43%) in r²SCAN+rVV10, 0.33 (29%) in optB88-vdW and 0.29 (25%) in RPBE. In rev-vdW-DF2, all of them were too strong. RPBE's error is mostly that of NH₃ and two alkanes, which it binds too weakly or not at all. In rev-vdW-DF2, 7 differences between them of over 0.2 eV (0.61 on average) were 25% off, and 100% had the right sign. So rev-vdW-DF2 missed our pass mark (0.2 eV and 25%, with differences under 50% off and 85% right in sign). Trends between faces are barely tested. No measured case had a halogen, a precursor or a large ligand, or was on Mo or a compound.", "That check is of clean faces. Among spectators only two values were checked, water's binding among O on Ru and CO's barrier to burning among O on Rh (with 0.44 of a layer, against the measured 0.5), and the mean absolute error was 0.18 eV (20% of the mean size) in rev-vdW-DF2, 0.33 (37%) in r²SCAN+rVV10, 0.18 (21%) in optB88-vdW and 0.27 (30%) in RPBE. These are too few for a pass.", "A lower arrangement may exist. A fragment that is no step's reactant has seldom had such a start.", "Of 161 random states and tops on covered faces, a search twice as long from another seed found one lower by over 0.1 eV for 29 (18%), by 1.12 eV at most, and only a higher one for 25. It found one for 1 of the 2 that had none.", "In 14 random cases with no spin in the narrower cells, VASP's r²SCAN+rVV10 gave the saddles' heights over their two ends within 0.008 eV of this program's on average (1.0% of their mean size), and 0.04 eV at worst."], "search": "The learned potential PET-MAD relaxed 124 starts, and then 64 changes to the lowest. Some were set aside, as two spectators came within bonding distance (14 starts); it bonded to a spectator (13 starts); one of the slab's atoms left its site (7 starts). Another learned potential relaxed the lowest again. DFT relaxed 3 of the proposed structures.", "reaction": "H2O(g) → O* + H2(g)", "its_energy_eV": {"covered": {"rev-vdW-DF2": -0.93, "r²SCAN+rVV10": -1.19, "optB88-vdW": -1.1, "RPBE": -0.31, "range": "0.88 eV, 100% of their mean size (0.26 eV without RPBE)", "signs": "agree"}, "clean": {"rev-vdW-DF2": -1.11, "r²SCAN+rVV10": -0.95, "optB88-vdW": -1.3, "RPBE": -0.82}}, "rise_from_the_clean_face_eV": {"rev-vdW-DF2": 0.18, "r²SCAN+rVV10": -0.24, "optB88-vdW": 0.2, "RPBE": 0.51, "range": "0.75 eV, 265% of their mean size (0.44 eV without RPBE)", "signs": "differ"}, "in_rev-vdW-DF2": {"bonded": "O to 3 Al and 1 Ru", "bonded_on_the_clean_face": "O to 2 Al", "bonds_to_the_slab_Å": {"O1–Al(s)": [1.77, 1.8, 1.98], "O1–Ru(s)": [2.31]}, "bader_charge_e": -1.61, "work_function_eV": {"the_layer_alone": 4.94, "with_it": 4.84}, "wavenumbers_cm-1": "302 482 712", "to_the_nearest_spectators_Å": ["O1–O(l) 2.42", "O1–O(l) 2.64", "O1–O(l) 2.71"], "structure_Å": "O1 0.00 0.00 -0.04; Ru(s) -0.38 -0.01 -2.32; Al(s) -1.76 0.88 0.22; Al(s) -0.76 -1.56 -0.39; Al(s) 1.68 0.31 -0.61; O(l) -2.19 -0.84 0.56; O(l) 1.65 2.07 -0.07; O(l) -1.09 2.27 0.94"}, "notes_on_the_results": {"doubts": ["O*, with the layer, moves an atom of the slab by about 1.96 Å, so it doesn't simply lie on the face as that was cut."]}, "run_times": ["a search for a fragment's layers with the learned potential PET-MAD (109 atoms): 3,048 s on 16 vCPUs (AMD EPYC).", "anneals by molecular dynamics, and relaxations with a learned potential, and not DFT, 2 runs (98 to 99 atoms): 99 to 105 s each on one shared H100.", "relaxations with a learned potential, and not DFT, 3 runs (98 to 99 atoms): 1 s each on one shared H100.", "rev-vdW-DF2 relaxation of a slab in our DFT code, 12 runs (98 to 99 atoms): 47 to 128 s each on 16 vCPUs (AMD EPYC, Intel Xeon).", "rev-vdW-DF2 single point on a slab in our DFT code, with a search for lower electronic states, 6 runs (98 to 99 atoms): 30 to 708 s each on 16 vCPUs (AMD EPYC, Intel Xeon).", "a search for a fragment's poses with the learned potential PET-MAD (85 atoms): 59 s on 16 vCPUs (AMD EPYC).", "a search for a fragment's poses among spectators with the learned potential PET-MAD (99 atoms): 1,078 s on 16 vCPUs (Intel Xeon).", "r²SCAN+rVV10 single point on a slab in our DFT code, with a search for lower electronic states, 3 runs (98 to 99 atoms): 113 to 598 s each on 16 vCPUs (AMD EPYC, Intel Xeon).", "optB88-vdW single point on a slab in our DFT code, with a search for lower electronic states, 3 runs (98 to 99 atoms): 39 to 62 s each on 16 vCPUs (AMD EPYC, Intel Xeon).", "RPBE single point on a slab in our DFT code, with a search for lower electronic states, 3 runs (98 to 99 atoms): 30 to 134 s each on 16 vCPUs (AMD EPYC, Intel Xeon).", "rev-vdW-DF2 force constants of an adsorbate by finite differences in our DFT code (99 atoms): 78 s on 16 vCPUs (AMD EPYC)."]}